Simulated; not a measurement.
{"formula": "Y3Co2Pd", "space_group": "P4/mmm", "property": "electric field gradients and quadrupole couplings", "method": {"name": "r²SCAN", "program": "our DFT code", "known_error": "In our tests on 74 crystals, none a known magnet or with a U, 83 quadrupole couplings lay typically 10% from the measured ones, but small ones can be far off, and in four salts with nearly degenerate d orbitals Fe's Mössbauer splittings were mostly 1.6 to 3 times too large."}, "notes": ["The gradients are for atoms at rest. Vzz is the tensor's principal value of largest size. A coupling is the size of eQVzz/h, for the isotope's tabulated quadrupole moment Q (Stone, IAEA, INDC(NDS)-0833, 2021). A site's number counts its element's sites in the structure's order.", "The gradient at Pd is what is left of large parts that cancel. In our repeats of gradients over 0.3 × 10²¹ V/m² that passed our other checks, our DFT code's and VASP's sizes differed by over a quarter at 3 of 36 sites of Pd and 12 of 55 of Pt.", "The gradients are those of the magnetic state, whose order, uneven filling of the orbitals or slight distortion can give a site a gradient or an asymmetry that the structure's symmetry forbids. Where it makes a site's atoms differ, the largest is given. An NQR line leaves out the hyperfine field of that order, which would split it.", "The remaining notes are on the crystal's structure and ground state.", "r²SCAN puts the magnetic metals Cr, Fe and Co too low in energy beside many of their compounds, so one that has been made can seem unstable, most of all where that element is among its competing phases.", "r²SCAN can give a metal moments that are too large, or that the real one lacks, and can choose the wrong order."], "caution": "Some of these results are doubtful; see the notes after them.", "values": {"sites": {"Y1": {"Vzz_1e21_V_per_m2": null}, "Y2": {"Vzz_1e21_V_per_m2": 1.18, "asymmetry": 0.0}, "Co": {"Vzz_1e21_V_per_m2": 0.71, "asymmetry": 0.0, "Vzz_axis": "along c", "isotope": "59Co", "quadrupole_coupling_size_MHz": 7.23, "highest_NQR_line_MHz": 1.55}, "Pd": {"Vzz_1e21_V_per_m2": -4.4, "asymmetry": 0.0, "isotope": "105Pd", "quadrupole_coupling_size_MHz": 70.2, "highest_NQR_line_MHz": 21.1}}}, "structure": {"cell": {"a": 3.434, "c": 10.248}, "sites": [["Y", "1a", 0, 0, 0], ["Y", "2g", 0, 0, 0.3257], ["Co", "2h", 0.5, 0.5, 0.1684], ["Pd", "1d", 0.5, 0.5, 0.5]], "relaxed_in": "r²SCAN", "starting_structure": "a calculated one from the Alexandria database"}, "ground_state": {"method": "r²SCAN", "program": "our DFT code", "energy_above_hull_meV_per_atom": 7, "magnetic_order": "ferromagnetic"}, "notes_on_the_results": {"notes": ["In 10²¹ V/m², Vzz comes out as −0.03 (asymmetry 0.00) at Y1. That isn't given as a value, since it changes much with the k-points.", "By Löwdin's projections, Co's d orbitals hold 7.84 electrons, and dxy + dx²−y² − (dxz + dyz)/2 − dz² is −0.01, with z along the axis of Vzz. These counts move charge from anions to cations, so they compare only between sites with like neighbours, and to about 0.03 electron. A positive imbalance makes Vzz more positive, but uneven p orbitals, which aren't counted, often outweigh it.", "At Y2 and Pd, a coarser mesh of k-points may change the gradient by up to a quarter, or by 0.04 × 10²¹ V/m² where it is small."]}, "run_times": {"this_property": ["Our DFT code, r²SCAN single point with electric field gradients, 2 runs (6 atoms, spin-polarised): 28 s (1,568 k-points) and 47 s (3,240 k-points) on 16 vCPUs (AMD EPYC).", "Our DFT code, r²SCAN single point (6 atoms, 726 k-points, spin-polarised): 72 s on 4 vCPUs (AMD EPYC).", "Together these used 25 vCPU-minutes."]}}